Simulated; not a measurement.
{"step": "a step that breaks C5–Si22, C12–H287 and Al244–H287 and forms C5–H287 and C12–Al244, which the search gave in place of C–H + H in a bond of the channel → bare C + H₂, in a cell of charge +1", "site": "a dangling bond on C, backed by three Si", "place": "0.9 Å into the 4H-SiC from interface 2, the C face, (000-1), of 4H-SiC under Al₂O₃", "stack": "Al₂O₃ on 4H-SiC(0001)", "model": "The clean cell has 285 atoms and is 11.1 × 11.1 Å in the plane. It repeats 12 Å of 4H-SiC and 12 Å of amorphous Al₂O₃, with no vacuum. The cell is a periodic stack of 12 Å of 4H-SiC(0001), at its own r²SCAN lattice in the plane, and 12 Å of amorphous Al₂O₃, of about 3.1 g/cm³. The channel's two faces have 13 Si–O, 7 C–Al, 6 C–O, 2 C–H and 2 Si–H bonds. The film has just enough oxygen to close every shell. The learned potentials NEP89 and PET-MAD melted the film and cooled it over about 90 ps, with restraints that kept the faces' chosen bonds, the layers and a small dipole, and kept it from crystallising. It was chosen from several such quenches for a clean gap and a weak field in the channel, in r²SCAN. r²SCAN made and undid 12 defects in it, to let it settle, and relaxed its atoms and its period. A real interface has many local structures, and this is only one model. The disorder of so small a cell leaves a built-in field of about 0.9 V/nm in the film, in HSE06, which shifts its levels with depth.", "method": "Plane-wave PAW DFT in our DFT code, with waves that fade out about a cutoff of 510 eV and end at 561, the one k-point (¼, ¼, ¼) and 0.01 eV of Gaussian smearing. A model of springs sketched routes for this step, with its possible partners and the sides from which they meet. PET-MAD and another learned potential followed those, and proposed 4 routes. The meta-GGA r²SCAN took a single point at each one's top, and relaxed the ends of each, with all atoms free in a fixed lattice. It ran a climbing-image nudged elastic band of five inner images on 2 of them, and the one with about the lowest top is given, with a preference for the named bonds and for low ends. The screened hybrid HSE06 then relaxed that route's ends and band again. The values in the double range-separated hybrid HISS are single points on HSE06's structures. A charge's periodic images are removed by this study's own solution of Komsa and Pasquarello's model for layered dielectrics. A band edge is the bulk's in the same functional, lined up by the potential in its layer. Every functional's start, top and end were solved with a search for lower electronic states. This is one step at one site of one model, and another mechanism can be lower. The energies have no vibrations, tunnelling or temperature.", "known_errors": "Against 10 measured activation energies of H₂'s reaction with dangling bonds and of the H's loss, with zero-point terms, HSE06 was 0.35 eV off on average (16% of their size). That missed our marks, but beat predicting no change between like cases. The others' mean misses were: HISS 0.36 eV (17%), r²SCAN 0.39 eV (18%). At the Si and Ge of a channel, its barriers counted from H₂ in the gas were on average 0.33 eV too low (21%), and its energies to free an H atom 0.48 eV too high (18%). Some of the measured barriers count from H₂ dissolved in the oxide, which could move that first error by 0.1 eV (6%) either way. Those are all in Si, SiGe, SiC or SiO₂, and no other material's, passivant's or step's energy was checked. This stack's HSE06 barrier for holes from 4H-SiC into amorphous Al₂O₃, at its (0001) face, is 0.25 eV (14%) under one laboratory's measurement. This stack's HSE06 barrier for electrons from 4H-SiC into amorphous Al₂O₃, at its (0001) face, is 0.89 eV (57%) under one laboratory's measurement. In 162 cases drawn at random, a wider search from another seed found a top over 0.1 eV lower in r²SCAN for 11, by up to 1.05 eV (65% of its barrier). In 124 cases, VASP's r²SCAN barrier on the same structures differed by 0.01 eV on average (0.9%). A site alone was relaxed once from the clean stack's structure, with no search for lower forms. ", "notes": ["The path was begun for the named step, so a more direct one between these ends can be much lower.", "In HSE06 and r²SCAN the step between the relaxed ends differs from its name, as C5–Si22 also breaks, C5–H286 is bonded at both ends and H286–H287 is parted at both ends.", "In r²SCAN another route's start, with the reactants placed otherwise, lies 0.95 eV under this one's, so the barrier from there is that much higher.", "In r²SCAN another route's end, with the products placed otherwise, lies 0.10 eV under this one's, so the barrier from there is that much higher."], "conventions": "The reaction energy is the end's less the start's. Each is this route's own local minimum, with the reactants or the products side by side, and their lowest form can lie well under it. Atoms keep their numbers in the clean stack, but for added ones and the site's own H, which follow those, and z runs across the layers. Each near atom is given in one periodic image, so a bond may cross the cell's edge. An IAO charge is an atom's charge in our DFT code's intrinsic atomic orbitals. This thin cell's gap is wider than the bulk's, so it can hold a carrier on atoms that it would leave in a thick layer.", "bonds_in_HSE06": {"broken": ["C5–Si22", "C12–H287", "Al244–H287"], "formed": ["C5–H287", "C12–Al244"]}, "barrier_eV": {"HSE06": 1.62, "HISS": 1.83, "r²SCAN": 1.56}, "reverse_barrier_eV": {"HSE06": 0.56, "HISS": 0.69, "r²SCAN": 0.53}, "reaction_energy_eV": {"HSE06": 1.05, "HISS": 1.14, "r²SCAN": 1.02}, "eV over the neutral dangling bond alone, H₂ in the gas and a hole at the valence edge of 4H-SiC": {"start": {"HSE06": -2.65, "HISS": -2.99, "r²SCAN": -2.04}, "top": {"HSE06": -1.03, "HISS": -1.16, "r²SCAN": -0.48}, "end": {"HSE06": -1.59, "HISS": -1.85, "r²SCAN": -1.01}}, "agreement_of_the_functionals": {"spread_of_the_barrier": "0.27 eV, or 17% of HSE06's barrier", "all_give_the_reaction_energy_one_sign": true}, "paths": {"HSE06": {"distance_along_it_angstrom": [0.0, 0.77, 1.53, 2.28, 3.22, 4.21, 5.23], "uncorrected_energy_eV": [0.0, 0.28, 1.61, 1.14, 1.19, 1.19, 1.05], "lengths_angstrom": {"C5–Si22": [1.88, 1.88, 1.98, 1.94, 1.89, 2.07, 2.33], "C5–H287": [2.65, 2.26, 1.45, 1.12, 1.11, 1.11, 1.11], "C12–Al244": [2.36, 2.17, 2.05, 2.03, 2.02, 2.01, 2.01], "C12–H287": [1.1, 1.11, 1.56, 2.19, 2.72, 3.43, 3.73], "Si21–H287": [2.07, 1.93, 1.66, 1.77, 1.75, 1.99, 2.52], "Al244–H287": [1.84, 2.01, 2.61, 2.95, 3.46, 4.23, 4.29], "H286–H287": [2.42, 2.16, 1.74, 1.52, 1.5, 1.6, 1.57]}}, "r²SCAN": {"distance_along_it_angstrom": [0.0, 0.75, 1.42, 2.17, 3.14, 4.09, 5.01], "uncorrected_energy_eV": [0.0, 0.38, 1.55, 1.12, 1.18, 1.17, 1.02], "lengths_angstrom": {"C5–Si22": [1.88, 1.88, 1.98, 1.93, 1.89, 2.09, 2.34], "C5–H287": [2.64, 2.18, 1.45, 1.11, 1.11, 1.11, 1.11], "C12–Al244": [2.36, 2.13, 2.05, 2.03, 2.02, 2.01, 2.01], "C12–H287": [1.1, 1.12, 1.57, 2.19, 2.76, 3.46, 3.74], "Si21–H287": [2.07, 1.87, 1.66, 1.75, 1.74, 2.05, 2.52], "Al244–H287": [1.83, 2.07, 2.59, 2.97, 3.51, 4.22, 4.29], "H286–H287": [2.41, 2.13, 1.74, 1.52, 1.51, 1.59, 1.57]}}}, "hydrogen's_vibrations_in_r²SCAN": {"moving_atoms_with_all_others_held": ["H287"], "harmonic_modes_per_cm": {"start": [686, 1271, 2845], "top": ["1353i", 931, 1622], "end": [694, 1159, 2790]}, "zero_point_energy_to_add_eV": {"barrier": {"H": -0.139, "D": -0.099}, "reverse_barrier": {"H": -0.13, "D": -0.092}, "reaction_energy": {"H": -0.01, "D": -0.007}}}, "rates": {"about": "Estimates as (kT/h) exp(−barrier/kT), with any zero-point term above, and with no entropy or tunnelling. They are for atoms that already lie as at that end, so the supply of a reactant isn't in them. A barrier under 0.15 eV has none, nor has a path with no top between its ends, or an end that is held or that lies over a dip. The isotope ratio is from the harmonic partition functions of the modes above. An error of 0.1 eV is a factor of 18 at 125 °C, and of 6 at 400 °C.", "forward at 125 °C": {"log10_per_second": {"HSE06": -5.8, "HISS": -8.5, "r²SCAN": -5.1}, "spread_in_decades": 3.4, "rate_over_that_with_D_for_every_moving_H": 3.5}, "forward at 400 °C": {"log10_per_second": {"HSE06": 2.1, "HISS": 0.5, "r²SCAN": 2.5}, "spread_in_decades": 2.0, "rate_over_that_with_D_for_every_moving_H": 2.2}, "reverse at 125 °C": {"log10_per_second": {"HSE06": 7.5, "HISS": 5.8, "r²SCAN": 7.9}, "spread_in_decades": 2.1, "rate_over_that_with_D_for_every_moving_H": 3.2}, "reverse at 400 °C": {"log10_per_second": {"HSE06": 9.9, "HISS": 9.0, "r²SCAN": 10.2}, "spread_in_decades": 1.2, "rate_over_that_with_D_for_every_moving_H": 2.1}}, "electrons_in_HSE06": {"gap of 4H-SiC, eV": 3.13, "start": {"iao_charges": {"H286": 0.18, "H287": 0.17, "C5": -0.98, "C12": -0.95, "Si21": 1.09}}, "top": {"iao_charges": {"H286": 0.2, "H287": 0.28, "C5": -0.95, "C12": -1.08, "Si21": 1.11}}, "end": {"iao_charges": {"H286": 0.22, "H287": 0.2, "C5": -0.89, "C12": -1.1, "Si21": 1.06}}}, "ends_in_HSE06": {"start": [{"atom": "H286", "bonds_angstrom": {"C5": 1.094}}, {"atom": "H287", "bonds_angstrom": {"C12": 1.101, "Al244": 1.839}, "bond_angles_degrees": [104.2]}, {"atom": "C5", "bonds_angstrom": {"H286": 1.094, "Si17": 1.868, "Si21": 1.869, "Si22": 1.88}, "bond_angles_degrees": [106.5, 107.4, 109.3, 109.8, 110.4, 113.2]}, {"atom": "C12", "bonds_angstrom": {"H287": 1.101, "Si24": 1.878, "Si21": 1.916, "Si27": 1.934}, "bond_angles_degrees": [81.9, 108.7, 110.3, 110.4, 112.8, 128.0]}, {"atom": "Si21", "bonds_angstrom": {"C36": 1.855, "C5": 1.869, "C9": 1.882, "C12": 1.916}, "bond_angles_degrees": [105.9, 107.5, 107.6, 107.9, 110.3, 117.1]}], "end": [{"atom": "H286", "bonds_angstrom": {"C5": 1.099}}, {"atom": "H287", "bonds_angstrom": {"C5": 1.106}}, {"atom": "C5", "bonds_angstrom": {"H286": 1.099, "H287": 1.106, "Si21": 1.9, "Si17": 1.905}, "bond_angles_degrees": [90.4, 96.2, 99.3, 110.9, 115.6, 131.1]}, {"atom": "C12", "bonds_angstrom": {"Si24": 1.857, "Si21": 1.861, "Si27": 1.87, "Al244": 2.013}, "bond_angles_degrees": [103.2, 104.2, 107.2, 107.5, 112.1, 122.6]}, {"atom": "Si21", "bonds_angstrom": {"C12": 1.861, "C9": 1.883, "C5": 1.9, "C36": 1.903}, "bond_angles_degrees": [103.0, 106.7, 109.0, 110.8, 113.1, 113.5]}]}, "near_atoms_in_HSE06_angstrom": {"start": {"H287": [0.54, -0.84, -0.53], "C5": [-0.14, 1.52, 0.44], "C12": [0.67, -1.39, 0.42], "Si21": [1.19, 0.35, 1.03], "H286": [-0.14, 1.48, -0.65], "Si24": [-1.03, -1.83, 1.09], "Si17": [-1.84, 1.1, 1.09], "C8": [-2.32, -0.58, 0.39], "O171": [-2.32, -0.38, -1.1], "Al244": [0.37, -2.17, -1.8], "C9": [2.83, 0.77, 0.21], "C36": [1.15, 0.32, 2.88], "O259": [1.92, -1.25, -2.14], "O237": [-0.79, -1.36, -2.86], "Al245": [2.66, 0.48, -1.81], "O170": [-1.22, -2.87, -0.9], "Si22": [0.29, 3.28, 0.94], "Si27": [2.02, -2.69, 0.86], "Al263": [-2.59, 1.14, -2.06], "O283": [-1.09, 2.13, -2.56], "O216": [1.68, 1.92, -2.42], "C7": [-1.4, -3.52, 0.41], "O167": [-2.91, 2.53, -1.01], "C10": [1.99, 3.74, 0.26], "Si30": [4.1, -0.41, 0.95], "C37": [0.28, 3.28, 2.84], "Al214": [-1.52, 3.68, -1.58], "C42": [1.99, -2.64, 2.77], "C6": [-1.04, 4.44, 0.25], "Al280": [2.13, 3.56, -1.72]}, "top, those over 0.1 Å from the start": {"H287": [0.0, 0.0, 0.0], "C5": [-0.16, 1.4, 0.35], "C12": [0.63, -1.39, 0.3], "Si21": [1.3, 0.26, 1.0], "H286": [-0.16, 1.58, -0.73], "Al244": [0.4, -1.98, -1.65], "O259": [1.97, -1.15, -2.19], "O170": [-1.32, -2.92, -0.89]}, "end, those over 0.1 Å from the start": {"H287": [0.22, 2.13, -0.34], "C5": [-0.19, 1.29, 0.25], "C12": [0.68, -1.52, 0.31], "Si21": [1.2, 0.17, 0.9], "H286": [-0.44, 0.75, -0.67], "Al244": [0.43, -1.96, -1.64], "C36": [1.14, 0.26, 2.8], "O259": [1.98, -1.13, -2.21], "O170": [-1.37, -2.97, -0.9], "Si22": [0.31, 3.44, 0.98]}}, "other_routes_in_r²SCAN": ["Its top lies 0.03 eV over the given one's, and in it C5–H286 doesn't change as named and H286–H287 doesn't change as named."], "run_times": ["r²SCAN relaxation in our DFT code (285 atoms): 49 s on 16 vCPUs (AMD EPYC).", "r²SCAN single point with a search for lower states in our DFT code, 2 runs (284 to 285 atoms): 80 to 174 s each on 16 vCPUs (AMD EPYC, Intel Xeon).", "sketches of the reaction's routes from a model of springs: 4 s on 2 vCPUs (Intel Xeon).", "searches for saddles and their ends with a learned potential, and not DFT (286 atoms): 27 s on one shared H100.", "search of the reaction's routes with the learned potential PET-MAD (286 atoms): 1,527 s on 16 vCPUs (AMD EPYC).", "r²SCAN single point in our DFT code, 4 runs (286 atoms): 39 to 147 s each on 16 vCPUs (AMD EPYC, Intel Xeon).", "r²SCAN relaxation of a reaction's end in our DFT code, 9 runs (284 to 286 atoms): 99 to 1,421 s each on 16 vCPUs (AMD EPYC, Intel Xeon).", "r²SCAN elastic band in our DFT code, 2 runs (286 atoms): 933 to 1,878 s each on 16 vCPUs (AMD EPYC, Intel Xeon).", "r²SCAN single point with a search for lower states in our DFT code, 3 runs (286 atoms): 11 to 14 s each on one H100.", "HSE06 relaxation in our DFT code (285 atoms): 221 s on 16 vCPUs (AMD EPYC).", "HSE06 single point with a search for lower states in our DFT code, 2 runs (284 to 285 atoms): 27 to 33 s each on one H200.", "HSE06 relaxation of a reaction's end in our DFT code, 2 runs (286 atoms): 14 to 25 s each on one H100.", "HSE06 elastic band in our DFT code (286 atoms): 71 s on one H100.", "HSE06 single point with a search for lower states in our DFT code, 3 runs (286 atoms): 30 to 35 s each on one H100.", "HSE06 relaxation of a reaction's end in our DFT code (284 atoms): 19 s on one H200.", "HISS single point with a search for lower states in our DFT code, 3 runs (286 atoms): 58 to 87 s each on one H100.", "HISS single point with a search for lower states in our DFT code, 2 runs (284 to 285 atoms): 54 to 75 s each on one H200.", "r²SCAN displacements of hydrogen in our DFT code, 3 runs (286 atoms): 112 to 796 s each on 16 vCPUs (AMD EPYC, Intel Xeon)."]}